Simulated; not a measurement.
{"formula": "Cs2KFeCl6", "space_group": "Fm-3m", "property": "magnetic ground state among collinear orders", "method": {"name": "r²SCAN+U+rVV10 (U = 2.5 eV on Fe)", "program": "dft", "known_error": "On oxides and halides with a U in our tests, it told rightly whether a magnet has a net moment or is an antiferromagnet in 158 of 184, missed measured ordered moments by 0.3 μB on average, and gave an order to 10 of 11 that really have none. Its competing phases and elements may have used any of our builds. Put on one zero, their energies agreed within 0.13 meV per atom in nine of ten, but about one magnetic run in fifty ended in another state."}, "notes": ["The moments are spins alone, and a site's is that within a sphere whose radius is about 0.4 of its atom's shortest bond.", "In our tests on five chlorides and bromides, the gap in r²SCAN with a U was up to 1.5 eV too narrow."], "caution": "Some of these results are doubtful; see the notes after them.", "values": {"magnetic_order": "antiferromagnetic", "kind_of_order_is_decided_in_this_method": true, "net_moment_μB_per_formula_unit": 0.0, "site_moments_μB": {"Fe": [4.09, -4.09], "Cl": [0.1, -0.1]}, "list_of_orders": [{"order": "the ground state's order (spins opposed in half of the Fe–Fe pairs at 7.52 Å)", "energy_meV_per_magnetic_atom": -3.0}, {"order": "spins opposed in 2/3 of the Fe–Fe pairs at 7.52 Å", "energy_meV_per_magnetic_atom": -1.1}, {"order": "parallel spins", "energy_meV_per_magnetic_atom": 0}, {"order": "no moments", "energy_meV_per_magnetic_atom": 3187}]}, "structure": {"cell": {"a": 10.635}, "sites": [["Cs", "8c", 0.25, 0.25, 0.25], ["K", "4a", 0, 0, 0], ["Fe", "4b", 0.5, 0.5, 0.5], ["Cl", "24e", 0.2754, 0, 0]], "relaxed_in": "r²SCAN+U+rVV10 (U = 2.5 eV on Fe)", "starting_structure": "a calculated one from the Open Quantum Materials Database"}, "ground_state": {"method": "r²SCAN+U+rVV10", "program": "dft", "energy_above_hull_meV_per_atom": 4}, "notes_on_the_results": {"notes": ["By their coarse meshes of k-points, the list's energies can be several meV off.", "Spins are opposed in half of the Fe–Fe pairs at 7.52 Å and in all at 10.63 Å. The spins form alternating (111) layers, 6.1 Å apart. With its spins parallel, the net moment is 5.00 μB per formula unit, which counts the spin outside the spheres too.", "This is the lowest state found from four collinear starts. The list's distances and energies, per Fe, are from rougher runs with fewer k-points, on the structure relaxed from parallel spins. With the full k-points, and relaxed only where that promised a gain, this state lies 1.8 meV per Fe below parallel spins. Relaxing this order promised next to no gain, so its structure is the one to which the parallel start relaxed. In the list, the state at +3187 is a metal."]}}